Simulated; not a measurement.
{"material": "P-42₁c Pd₄Se(110) on C2/m CoGe(001)", "family": "joints between two conductors", "design": {"substrate": "CoGe", "film": "Pd4Se", "fit": 1}, "method": "One abrupt interface between two stoichiometric slabs in vacuum, at 0 K, with the film strained to the substrate. Indices are on the axes of each space group's standard setting. Each crystal was relaxed beforehand in r²SCAN+rVV10 in VASP. The learned potential PET-MAD ranked its faces and endings, and with D3 chose the arrangement, and but for magnetic metals and some other magnets set the film's thinning and inner displacements and each slab's far face, which DFT holds as they are. r²SCAN+rVV10 in our DFT code (PAW, 480 eV, dipole correction) relaxed up to 6 Å on each side of the interface, and the same atoms of each slab alone, for up to three pairs of endings. The values are those of the pair with the highest work of separation less the cost of its two cuts, which is the potential's less what the bare slabs gain in DFT.", "check_against_measurements": {"summary": "The works were compared with published values for 30 pairs. The 6 pairs of solid elements, whose values rest on estimated surface energies, were 0.27 J/m² off (root mean square), but the 24 of a metal on a carbide, nitride or boride, mostly measured as liquid drops and then raised by 28% (the median by which the solid metals' calculated surface energies exceed their liquids' measured surface tensions), were 1.3 J/m² too high on average, and their differences hardly beat predicting none (1.15 against 1.26 J/m²). The work functions of 41 faces, nearly all of elements, were 0.31 eV off, and 0.11 eV too low on average. Works between other compounds, and the distance, are unchecked. About a fifth of the library was added after this comparison: most of its magnets, ordered alloys and semimetals, every crystal of over 24 atoms, and those with Pr, Nd or a noble gas.", "properties": {"work of separation": {"bar": "missed, with an error in a change of 1.18 J/m², against a bar of 0.45 and 1.44 for predicting no change", "least_change_taken_as_resolved": "1.45 J/m²"}, "contact potential": {"bar": "missed, with an error in a change of 0.41 eV, against a bar of 0.30 and 0.82 for predicting no change", "least_change_taken_as_resolved": "0.45 eV"}}}, "warnings": ["Nothing tests how far the two crystals would react in time, or whether this interface could be grown. Other faces, endings or oxygen contents can give very different values."], "caution": "Some of these results are doubtful; see the notes after them.", "substrate": {"formula": "CoGe", "space_group": "C2/m", "lattice_lengths_A": [11.555, 3.704, 4.861], "face": "(001)", "cells_in_the_ending": 1, "outer_planes_before_relaxing": "Co, Ge at 0.9 Å, CoGe at 1.5 Å, Co at 2.4 Å", "on_the_relaxed_bare_face": "each element's outermost atom lies at a depth of 0.0 Å for Co and 0.8 Å for Ge", "bare_work_function_eV": 3.95}, "film": {"formula": "Pd4Se", "space_group": "P-42_1c", "lattice_lengths_A": [5.255, 5.255, 5.677], "face": "(110)", "cells_in_the_ending": 1, "outer_planes_before_relaxing": "Pd₂, Pd₂ at 0.8 Å, Pd₂ at 1.7 Å, Se₂ at 2.2 Å", "on_the_relaxed_bare_face": "each element's outermost atom lies at a depth of 0.0 Å for Se and 0.0 Å for Pd", "note": "The lattice lengths are the unstrained crystal's, and the bare levels the strained film's.", "bare_work_function_eV": 4.86}, "fit": "2 cells of Pd₄Se(110) on 4 of CoGe(001), with [1-10] along [010], in 85.6 Å² and 176 atoms; the film is strained by +1.8% and −0.3% in the plane and −0.7% along its normal", "values": {"work_of_separation_J_per_m2": 3.63, "shortest_distance_across_A": 2.35, "contact_potential_eV": 0.91}, "standard_errors": {}, "definitions": {"work_of_separation_J_per_m2": "The energy to part the interface into two relaxed slabs, with the film still strained.", "shortest_distance_across_A": "The shortest distance between an atom of the substrate and one of the film.", "contact_potential_eV": "The film's work function less the substrate's, on the bare faces that join."}, "search": ["the learned potential PET-MAD, with D3's dispersion, relaxed 126 placings of 9 pairs of endings, and has a work of separation of 3.72 J/m² for this one", "CoGe ends, before relaxing and in one cell of its face, in Co, Ge at 0.9 Å, CoGe at 1.5 Å, Co at 2.4 Å", "Pd₄Se ends, before relaxing and in one cell of its face, in Pd₂, Pd₂ at 0.8 Å, Pd₂ at 1.7 Å, Se₂ at 2.2 Å"], "other_endings": ["in the same DFT with Pd₄Se ending in Pd₂, Pd₂ at 1.0 Å, Se₂ at 1.5 Å, Pd₂ at 2.0 Å, which ranks 0.35 J/m² behind: contact potential +0.82 eV and work of separation 3.33 J/m², with a bare work function of 4.77 eV for Pd₄Se and Se–Co nearest across (its joined cell's furthest atom, of Pd, moved 1.60 Å; less sure, for a rearranged joined cell)", "in the same DFT with CoGe ending in Ge, CoGe at 0.6 Å, Co at 1.5 Å, CoGe at 2.5 Å, which ranks 0.50 J/m² behind: contact potential +0.21 eV and work of separation 3.13 J/m², with a bare work function of 4.65 eV for CoGe and Pd–Ge nearest across (its joined cell's furthest atom, of Pd, moved 1.50 Å; less sure, for a rearranged joined cell and a rearranged bare slab)"], "bonding": "shortest distance across 2.35 Å (Se–Co, the film's atom first); contacts within 1.17 times their covalent radii and 0.7 Å of both atoms' shortest: Se–Co 1.2 per nm² at 2.35 Å, Pd–Ge 17.5 per nm² at 2.44–2.86 Å, Pd–Co 24.5 per nm² at 2.48–2.92 Å", "structure": {"cell_A": [[-7.408, 0.0, 0.0], [0.0, -11.555, 0.0], [0.0, 0.0, 40.96]], "symbols": "Ge Ge Co Co Co Ge Ge Co Ge Ge Co Co Co Ge Ge Co Ge Ge Co Co Co Ge Ge Co Ge Ge Co Co Co Ge Ge Co Ge Ge Co Co Co Ge Ge Co Ge Ge Co Co Co Ge Ge Co Ge Ge Co Co Co Ge Ge Co Ge Ge Co Co Co Ge Ge Co Ge Ge Co Co Co Ge Ge Co Ge Ge Co Co Co Ge Ge Co Ge Ge Co Co Co Ge Ge Co Ge Ge Co Co Co Ge Ge Co Pd Pd Se Se Pd Pd Pd Pd Pd Pd Pd Pd Se Se Pd Pd Pd Pd Pd Pd Pd Pd Se Se Pd Pd Pd Pd Pd Pd Pd Pd Se Se Pd Pd Pd Pd Pd Pd Pd Pd Se Se Pd Pd Pd Pd Pd Pd Pd Pd Se Se Pd Pd Pd Pd Pd Pd Pd Pd Se Se Pd Pd Pd Pd Pd Pd Pd Pd Se Se Pd Pd Pd Pd Pd Pd", "substrate_atoms": 96, "positions_from_the_learned_potential_A": [[-5.56, -5.68, 6.67], [-3.71, -2.55, 7.24], [-5.56, -1.18, 7.42], [-5.56, -3.75, 7.96], [-3.71, -0.38, 9.03], [-3.71, -4.73, 9.07], [-5.56, -1.87, 9.67], [-5.56, -4.12, 10.46], [-3.7, -0.64, 11.4], [-3.7, -3.58, 11.84], [-5.56, -2.15, 12.06], [-5.56, -4.57, 12.89], [-3.7, -1.2, 13.73], [-3.7, -5.55, 13.94], [-5.56, -2.7, 14.42], [-5.54, -4.97, 15.29], [-3.68, -1.49, 16.19], [-3.7, -4.43, 16.69], [-5.56, -2.96, 16.86], [-5.57, -5.43, 17.68], [-3.65, -2.01, 18.56], [-5.58, -0.57, 18.7], [-5.64, -3.55, 19.17], [-5.41, -5.75, 20.09], [-1.85, -5.68, 6.67], [-0.0, -2.55, 7.24], [-1.85, -1.18, 7.42], [-1.85, -3.75, 7.96], [-0.0, -0.38, 9.03], [-0.0, -4.73, 9.07], [-1.86, -1.87, 9.67], [-1.85, -4.12, 10.46], [-0.0, -0.64, 11.4], [0.0, -3.58, 11.84], [-1.85, -2.15, 12.06], [-1.85, -4.57, 12.89], [0.0, -1.2, 13.73], [0.0, -5.55, 13.94], [-1.85, -2.7, 14.42], [-1.86, -4.97, 15.29], [-0.03, -1.47, 16.2], [-7.39, -4.43, 16.63], [-1.84, -2.98, 16.84], [-1.81, -5.39, 17.71], [-0.04, -1.98, 18.55], [-1.88, -0.41, 19.01], [-1.74, -3.58, 19.19], [-1.9, -5.82, 20.22], [-3.71, -11.45, 6.67], [-1.85, -8.33, 7.24], [-3.71, -6.96, 7.42], [-3.71, -9.52, 7.96], [-1.85, -6.16, 9.03], [-1.85, -10.51, 9.07], [-3.71, -7.65, 9.67], [-3.7, -9.9, 10.46], [-1.85, -6.42, 11.4], [-1.85, -9.36, 11.84], [-3.7, -7.93, 12.06], [-3.7, -10.34, 12.89], [-1.85, -6.98, 13.73], [-1.85, -11.33, 13.94], [-3.7, -8.48, 14.42], [-3.72, -10.77, 15.29], [-1.84, -7.23, 16.09], [-1.86, -10.19, 16.6], [-3.7, -8.76, 16.81], [-3.67, -11.18, 17.7], [-1.81, -7.73, 18.33], [-3.68, -6.41, 18.8], [-3.62, -9.25, 19.17], [-3.9, -11.46, 20.13], [-0.0, -11.45, 6.67], [-5.56, -8.33, 7.24], [-0.0, -6.96, 7.42], [-0.0, -9.52, 7.96], [-5.56, -6.16, 9.03], [-5.56, -10.51, 9.07], [-0.0, -7.65, 9.67], [-0.0, -9.9, 10.46], [-5.56, -6.42, 11.4], [-5.56, -9.36, 11.84], [-0.0, -7.93, 12.06], [0.0, -10.34, 12.89], [-5.56, -6.98, 13.73], [-5.56, -11.33, 13.94], [0.0, -8.48, 14.42], [-7.4, -10.77, 15.29], [-5.57, -7.26, 16.14], [-5.56, -10.19, 16.68], [-0.0, -8.77, 16.79], [-0.06, -11.15, 17.71], [-5.58, -7.81, 18.44], [-7.39, -6.33, 19.0], [-0.14, -9.22, 19.17], [-7.34, -11.36, 20.15], [-4.11, -11.27, 34.29], [-4.95, -2.6, 34.29], [-2.65, -9.27, 34.16], [-6.41, -0.6, 34.16], [-1.18, -11.21, 33.53], [-0.48, -2.54, 33.52], [-3.09, -1.56, 32.55], [-5.97, -10.22, 32.55], [-5.93, -1.46, 31.84], [-3.14, -10.13, 31.84], [-0.47, -11.22, 30.82], [-1.19, -2.56, 30.81], [-6.37, -9.21, 30.37], [-2.7, -0.54, 30.37], [-4.92, -11.21, 29.87], [-4.15, -2.54, 29.87], [-6.89, -1.44, 28.91], [-2.17, -10.12, 28.91], [-2.18, -1.45, 28.13], [-6.89, -10.11, 28.14], [-4.14, -11.2, 27.18], [-4.9, -2.53, 27.18], [-2.68, -9.21, 26.68], [-6.38, -0.55, 26.68], [-1.2, -11.2, 26.17], [-0.44, -2.54, 26.17], [-3.14, -1.47, 25.39], [-5.94, -10.17, 25.16], [-5.69, -1.43, 24.52], [-3.2, -10.1, 24.47], [-7.15, -0.06, 22.7], [-0.88, -2.83, 23.47], [-6.35, -9.17, 22.99], [-1.9, -0.52, 23.62], [-4.63, -11.11, 22.48], [-3.6, -2.07, 22.7], [-5.73, -1.76, 20.92], [-2.07, -10.74, 21.62], [-1.5, -1.86, 20.94], [-5.57, -9.37, 20.61], [-4.11, -5.49, 34.29], [-4.95, -8.38, 34.29], [-2.65, -3.49, 34.16], [-6.41, -6.38, 34.16], [-1.18, -5.43, 33.53], [-0.48, -8.32, 33.52], [-3.09, -7.33, 32.55], [-5.97, -4.45, 32.55], [-5.93, -7.24, 31.84], [-3.14, -4.35, 31.84], [-0.47, -5.45, 30.82], [-1.19, -8.34, 30.81], [-6.37, -3.43, 30.37], [-2.7, -6.32, 30.37], [-4.92, -5.43, 29.87], [-4.15, -8.32, 29.87], [-6.89, -7.22, 28.91], [-2.17, -4.34, 28.91], [-2.18, -7.23, 28.13], [-6.89, -4.33, 28.14], [-4.14, -5.42, 27.18], [-4.9, -8.31, 27.18], [-2.68, -3.44, 26.68], [-6.38, -6.32, 26.68], [-1.2, -5.42, 26.17], [-0.44, -8.31, 26.17], [-3.05, -7.23, 25.15], [-5.94, -4.38, 25.16], [-5.8, -7.3, 24.51], [-3.12, -4.42, 24.37], [-0.51, -5.59, 23.51], [-1.22, -8.42, 23.42], [-5.89, -3.29, 22.96], [-2.61, -6.06, 22.42], [-5.05, -5.53, 22.56], [-3.98, -8.16, 22.56], [-7.0, -7.12, 21.44], [-3.68, -3.86, 20.68], [-1.93, -8.36, 20.76], [-7.36, -4.19, 21.01]], "relaxed_positions_A": [[-5.56, -5.68, 6.67], [-3.71, -2.55, 7.24], [-5.56, -1.18, 7.42], [-5.56, -3.75, 7.96], [-3.71, -0.38, 9.03], [-3.71, -4.73, 9.07], [-5.56, -1.87, 9.67], [-5.56, -4.12, 10.46], [-3.7, -0.64, 11.4], [-3.7, -3.58, 11.84], [-5.56, -2.15, 12.06], [-5.56, -4.57, 12.89], [-3.7, -1.2, 13.73], [-3.7, -5.55, 13.94], [-5.56, -2.7, 14.42], [-5.54, -4.98, 15.3], [-3.67, -1.47, 16.18], [-3.71, -4.42, 16.67], [-5.57, -2.94, 16.84], [-5.61, -5.4, 17.71], [-3.65, -1.93, 18.52], [-5.59, -0.51, 18.75], [-5.68, -3.46, 19.13], [-5.37, -5.6, 20.11], [-1.85, -5.68, 6.67], [-0.0, -2.55, 7.24], [-1.85, -1.18, 7.42], [-1.85, -3.75, 7.96], [-0.0, -0.38, 9.03], [-0.0, -4.73, 9.07], [-1.86, -1.87, 9.67], [-1.85, -4.12, 10.46], [-0.0, -0.64, 11.4], [0.0, -3.58, 11.84], [-1.85, -2.15, 12.06], [-1.85, -4.57, 12.89], [0.0, -1.2, 13.73], [0.0, -5.55, 13.94], [-1.85, -2.7, 14.42], [-1.87, -4.98, 15.3], [-0.04, -1.46, 16.21], [-7.4, -4.4, 16.57], [-1.84, -2.99, 16.83], [-1.78, -5.41, 17.71], [-0.07, -1.9, 18.62], [-1.9, -0.33, 19.08], [-1.76, -3.53, 19.13], [-1.98, -5.65, 20.23], [-3.71, -11.45, 6.67], [-1.85, -8.33, 7.24], [-3.71, -6.96, 7.42], [-3.71, -9.52, 7.96], [-1.85, -6.16, 9.03], [-1.85, -10.51, 9.07], [-3.71, -7.65, 9.67], [-3.7, -9.9, 10.46], [-1.85, -6.42, 11.4], [-1.85, -9.36, 11.84], [-3.7, -7.93, 12.06], [-3.7, -10.34, 12.89], [-1.85, -6.98, 13.73], [-1.85, -11.33, 13.94], [-3.7, -8.48, 14.42], [-3.71, -10.76, 15.3], [-1.83, -7.23, 16.06], [-1.86, -10.14, 16.61], [-3.74, -8.73, 16.82], [-3.65, -11.15, 17.72], [-1.8, -7.74, 18.26], [-3.67, -6.41, 18.84], [-3.64, -9.22, 19.19], [-3.94, -11.42, 20.15], [-0.0, -11.45, 6.67], [-5.56, -8.33, 7.24], [-0.0, -6.96, 7.42], [-0.0, -9.52, 7.96], [-5.56, -6.16, 9.03], [-5.56, -10.51, 9.07], [-0.0, -7.65, 9.67], [-0.0, -9.9, 10.46], [-5.56, -6.42, 11.4], [-5.56, -9.36, 11.84], [0.0, -7.93, 12.06], [0.0, -10.34, 12.89], [-5.56, -6.98, 13.73], [-5.56, -11.33, 13.94], [0.0, -8.48, 14.42], [-7.41, -10.78, 15.3], [-5.58, -7.24, 16.16], [-5.56, -10.21, 16.65], [0.03, -8.76, 16.78], [-0.09, -11.14, 17.73], [-5.6, -7.71, 18.5], [-7.41, -6.3, 19.15], [-0.07, -9.19, 19.17], [-7.34, -11.3, 20.19], [-3.98, -11.29, 34.32], [-4.82, -2.62, 34.32], [-2.52, -9.29, 34.19], [-6.28, -0.63, 34.19], [-1.05, -11.23, 33.56], [-0.35, -2.57, 33.55], [-2.96, -1.58, 32.58], [-5.84, -10.25, 32.58], [-5.8, -1.48, 31.87], [-3.01, -10.15, 31.87], [-0.33, -11.24, 30.85], [-1.06, -2.58, 30.84], [-6.23, -9.23, 30.4], [-2.57, -0.56, 30.4], [-4.79, -11.23, 29.9], [-4.01, -2.56, 29.9], [-6.76, -1.46, 28.94], [-2.04, -10.14, 28.94], [-2.05, -1.47, 28.16], [-6.76, -10.13, 28.17], [-4.01, -11.22, 27.21], [-4.77, -2.55, 27.22], [-2.55, -9.24, 26.71], [-6.25, -0.57, 26.71], [-1.07, -11.22, 26.2], [-0.31, -2.56, 26.2], [-3.01, -1.46, 25.38], [-5.76, -10.15, 25.25], [-5.69, -1.45, 24.55], [-3.02, -10.08, 24.47], [-7.3, -0.0, 22.83], [-1.01, -2.69, 23.57], [-6.29, -9.24, 23.07], [-2.27, -0.55, 23.29], [-4.62, -11.21, 22.57], [-3.81, -2.41, 22.83], [-5.82, -1.72, 21.01], [-2.03, -10.54, 21.49], [-1.63, -1.81, 21.0], [-5.56, -9.31, 20.7], [-3.98, -5.51, 34.32], [-4.82, -8.4, 34.32], [-2.52, -3.51, 34.19], [-6.28, -6.4, 34.19], [-1.05, -5.46, 33.56], [-0.35, -8.34, 33.55], [-2.96, -7.36, 32.58], [-5.84, -4.47, 32.58], [-5.8, -7.26, 31.87], [-3.01, -4.37, 31.87], [-0.33, -5.47, 30.85], [-1.06, -8.36, 30.84], [-6.23, -3.45, 30.4], [-2.57, -6.34, 30.4], [-4.79, -5.45, 29.9], [-4.01, -8.34, 29.9], [-6.76, -7.24, 28.94], [-2.04, -4.36, 28.94], [-2.05, -7.25, 28.16], [-6.76, -4.35, 28.17], [-4.01, -5.44, 27.21], [-4.77, -8.33, 27.22], [-2.55, -3.46, 26.71], [-6.25, -6.35, 26.71], [-1.07, -5.44, 26.2], [-0.31, -8.34, 26.2], [-3.01, -7.26, 25.21], [-5.74, -4.37, 25.26], [-5.76, -7.25, 24.47], [-3.01, -4.51, 24.48], [-0.38, -5.42, 23.54], [-1.11, -8.29, 23.42], [-6.13, -3.37, 23.06], [-2.48, -6.15, 22.46], [-4.84, -5.4, 22.56], [-3.92, -8.19, 22.6], [-6.87, -7.03, 21.52], [-3.71, -3.69, 20.58], [-1.89, -8.16, 20.7], [-7.41, -4.09, 20.96]], "largest_force_eV_per_A": 0.033}, "notes_on_the_results": {"warnings": ["The joined cell has rearranged, moving an atom of Pd in Pd₄Se by 2.1 Å, and another search could end elsewhere.", "Alone, the slab of Pd₄Se has rearranged, moving an atom of Se by 2.6 Å. Its bare levels are that slab's, and the work is measured against it."]}, "run_times": ["structure search with the learned potential PET-MAD and D3 (176 atoms): 809 s on 16 vCPUs (AMD EPYC).", "r²SCAN+rVV10 relaxation of a slab in our DFT code, 7 runs (80 to 176 atoms): 140 to 1,044 s each on 16 vCPUs (AMD EPYC, Intel Xeon).", "r²SCAN+rVV10 single point of a slab in our DFT code, 3 runs (176 atoms): 576 to 728 s each on 60 vCPUs (Intel Xeon).", "r²SCAN+rVV10 single point of a slab in our DFT code, 4 runs (80 to 96 atoms): 157 to 373 s each on 16 vCPUs (Intel Xeon)."]}